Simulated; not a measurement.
{"formula": "LaHfNi2", "space_group": "P4/mmm", "property": "electric field gradients and quadrupole couplings", "method": {"name": "r²SCAN", "program": "our DFT code", "known_error": "In our tests on 74 crystals, 83 quadrupole couplings of various elements lay typically 10% from the measured ones, and within 25% four times in five, though small ones can be far off."}, "notes": ["The gradients are for atoms at rest. Vzz is the tensor's principal value of largest size. A coupling is the size of eQVzz/h, for the isotope's tabulated quadrupole moment Q (Stone, IAEA, INDC(NDS)-0833, 2021).", "Spin–orbit coupling is left out, which can move the gradients at and beside Hf. In our tests it moved some heavy elements' by next to nothing, and Bi's in Bi₂Se₃ by over half.", "The gradient at Ni is less sure than the known error says. In our repeats of gradients over 0.3 × 10²¹ V/m² that passed our other checks, our DFT code's and VASP's sizes differed by over a quarter at 17 of 48 sites of Ni and 12 of 44 of Ir, against 4% of all others."], "caution": "Some of these results are doubtful; see the notes after them.", "structure": {"cell": {"a": 3.236, "c": 7.113}, "sites": [["La", "1a", 0, 0, 0], ["Hf", "1b", 0, 0, 0.5], ["Ni", "2h", 0.5, 0.5, 0.31]], "relaxed_in": "r²SCAN", "starting_structure": "a calculated one from the Alexandria database"}, "values": {"sites": {"La": {"Vzz_1e21_V_per_m2": -24.9, "asymmetry": 0.0, "Vzz_axis": "along c (towards a neighbouring Hf)", "isotope": "139La", "quadrupole_coupling_size_MHz": 124, "highest_NQR_line_MHz": 26.5}, "Hf": {"Vzz_1e21_V_per_m2": 20.4, "asymmetry": 0.0, "isotope": "177Hf", "quadrupole_coupling_size_MHz": 1665, "highest_NQR_line_MHz": 357}, "Ni": {"Vzz_1e21_V_per_m2": -3.6, "asymmetry": 0.0, "isotope": "61Ni", "quadrupole_coupling_size_MHz": 14.1, "highest_NQR_line_MHz": 7.05}}}, "ground_state": {"method": "r²SCAN", "program": "our DFT code", "energy_above_hull_meV_per_atom": 85, "magnetic_order": "none"}, "notes_on_the_results": {"notes": ["At Hf and Ni, a coarser mesh of k-points may change the gradient by up to a quarter, or by 0.04 × 10²¹ V/m² where it is small."]}, "run_times": {"this_property": ["Our DFT code, r²SCAN single point with electric field gradients (4 atoms, 12,716 k-points): 19 s on 16 vCPUs (AMD EPYC).", "Our DFT code, r²SCAN single point with electric field gradients (4 atoms, 5,184 k-points): 22 s on 4 vCPUs (AMD EPYC).", "Together these used 6.5 vCPU-minutes."]}}